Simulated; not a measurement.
{"formula": "SrLaCu4", "space_group": "Pmmm", "property": "optical response and colour of a metal", "method": {"name": "r²SCAN", "program": "dft", "known_error": "In our tests on 21 metals, its reflectance near 633 nm missed the measured one by 4 percentage points in the median, but by 19 to 28 in copper, TiN and AuAl₂, and in an earlier test by 38 in VN."}, "notes": ["The spectrum is that of independent particles, without local fields or spin–orbit coupling. The free electrons' damping isn't calculated, but taken as 0.1 eV. The transitions between bands are smeared by 0.1 eV, and their lifetimes, which would smooth peaks and dips, are left out.", "A reflectance is a flat surface's at normal incidence, and the colour is that of its mirror reflection in daylight. They and ε are means over polarisations. The film is free-standing and has that mean ε, and the sunlight is AM1.5G. The sphere is far smaller than the wavelength, and a value for a range is a mean over photon energy. The dip is the lowest clear local minimum from 390 to 750 nm, and its place is only rough.", "r²SCAN puts the filled d bands of Cu too high, so any transitions from them begin too low, in a true metal by some tenths of an eV. r²SCAN misplaces the f levels of La, so the transitions from or to them are unreliable.", "The lowest plasmon is taken as the first energy at which ε₁ rises through zero with an ε₂ under 2, or under 5 if that zero is sharp. The strongest peak of energy loss can lie far higher."], "structure": {"cell": {"a": 4.047, "b": 4.28, "c": 7.378}, "sites": [["Sr", "1a", 0, 0, 0], ["La", "1g", 0, 0.5, 0.5], ["Cu", "2s", 0.5, 0, 0.3352], ["Cu", "2t", 0.5, 0.5, 0.17]], "relaxed_in": "r²SCAN", "starting_structure": "a calculated one from the Alexandria database"}, "values": {"unscreened_plasma_energy_of_free_electrons_eV": 4.56, "least_unscreened_plasma_energy_over_polarisations_eV": 4.01, "polarisation_of_plasmon_and_onset": "along b", "lowest_plasmon_eV": 7.29, "interband_onset_eV": null, "reflectance_percent": {"450 nm": 49, "550 nm": 46, "633 nm": 64, "650 nm": 66}, "permittivity_at_633_nm": {"ε1": -8.4, "ε2": 9.4}, "dip_in_reflectance": {"wavelength_nm": 540, "reflectance_percent": 46}, "interband_ε2": {"0.5 eV": 59, "0.75 eV": 34, "1 eV": 35, "1.25 eV": 29, "1.5 eV": 18, "2 eV": 8.6, "3 eV": 9.1, "5 eV": 3.7}, "plasmonic_quality_−ε1/ε2_at_633_nm": 0.9, "colour_CIELAB": {"L*": 77, "a*": 9, "b*": 2, "C*": 10}, "sunlight_absorbed_by_an_opaque_piece_percent": 36, "daylight_through_a_10_nm_film_percent": 41, "width_of_hyperbolic_range_eV": 0.0, "absorption_of_a_small_sphere_in_water_um2_per_um3": {"400 to 700 nm": 25, "700 to 1350 nm": 5.4}, "mean_interband_ε2_from_800_to_2500_nm": 33}, "ground_state": {"method": "r²SCAN", "program": "dft", "energy_above_hull_meV_per_atom": 39, "magnetic_order": "none"}, "notes_on_the_results": {"notes": ["The free electrons' plasma energy is 4.56 eV (4.0 along a, 5.0 along b and 4.6 along c). The plasmon is given for light polarised along b, where the crystal conducts best. With the transitions between bands, the lowest plasmon lies at 7.29 eV, where that polarisation's ε₁ rises through zero and ε₂, with the free electrons' part, is 1.6. By axis, the lowest plasmons are: none under 8 eV (a zero at 2.63 eV is too damped) along a, 7.29 eV along b and 7.50 eV along c.", "Up to 8 eV, the mean ε₂ of the transitions between bands has a local peak of 11 at 2.5 eV. For light polarised along b, the ε₂ of the transitions between bands is already over 1 at 0.3 eV, the lowest energy that is looked at, so no onset is given. A clear window, in which it stays under 1 just above the plasmon, is looked for only where the plasmon lies under 5 eV.", "At 633 nm, by axis, ε is −5.0 + 7.4i along a, −8.8 + 10i along b and −12 + 11i along c. Depending on the polarisation, it reflects 56% along a, 65% along b and 70% along c, a contrast of 14 points.", "Between 0.5 and 5 eV, a small sphere of it in water absorbs with its most prominent peak at 2.16 eV, where its cross-section for each volume is 27 μm² per μm³ and ε is −1.4 + 6.9i for the polarisation that absorbs most. By 5 eV that cross-section has risen further, to 130. The sphere's plasmon needs ε₁ near −3.5 and a small ε₂.", "From 2.64 eV to 3.73 eV, ε₁ is negative for one polarisation and positive for another, and that is the widest of several such stretches. But to count as hyperbolic it has to be larger in size than ε₂ in both, and no such range is 0.05 eV wide. Within that stretch it comes nearest at 3.40 eV, where ε is 1.8 + 8.3i along a, −3.9 + 7.3i along b and −4.1 + 6.6i along c."]}, "run_times": {"this_property": ["r²SCAN single point with independent-particle optics (6 atoms, 450 k-points, 225-point k-mesh for the optics, 104 bands, k·p interpolation between the k-points): 66 s on 4 vCPUs (AMD EPYC)."]}}